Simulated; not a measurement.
{"formula": "MgGa2GeN4", "space_group": "I-42m", "property": "point defect", "of": {"defect": "Sb on Ge's site"}, "method": {"name": "r²SCAN supercell at one k-point, searched from several starting structures in PBEsol, corrected for its size, and set against HSE06's band edges", "program": "VASP 6.6.1, with our DFT code for the band edges and the permittivity, and pydefect 0.10.1 for the correction", "known_error": "Twenty donors' levels were 0.15 eV from measured ones on average, but the seven deeper than 0.1 eV were 0.4 off and the worst 1.4; formation energies were 0.5 eV off for Schottky and Frenkel pairs, nearly all in halides, and a like calculation of neutral oxygen vacancies was 0.8 eV off."}, "notes": ["Charges from +1 to −1 were calculated, in a supercell of 80 atoms whose images lie 9.9 Å apart. There, at one mean-value k-point, away from Γ, VASP relaxed ten defect structures with PBEsol, and then, with r²SCAN, the best at each charge that the defect held. A relaxation stops, often at its first step in the second functional, once it is predicted to gain under 4 meV more in the first or 8 meV in the second, and that gain is counted. One that runs out of steps may have up to 50 meV left. The size correction (after Kumagai and Oba) uses a static permittivity of 9.1 to 9.7 by axis.", "N₂ is taken as no richer than at 1000 K and 1 bar, and all else is at 0 K.", "The remaining notes are on the crystal's structure and ground state.", "The gap in r²SCAN is typically 20 to 30% too narrow, by our tests."], "caution": "Some of these results are doubtful; see the notes after them.", "structure": {"cell": {"a": 4.574, "c": 8.815}, "sites": [["Mg", "2a", 0, 0, 0], ["Ga", "4d", 0, 0.5, 0.25], ["Ge", "2b", 0, 0, 0.5], ["N", "8i", 0.2319, 0.2319, 0.3742]], "relaxed_in": "r²SCAN", "starting_structure": "a calculated one from the Alexandria database"}, "values": {"host_band_gap_eV": 3.43, "stable_charges": [1, 0], "further_charges_may_be_stable": true, "transition_levels": [{"charges": "+1/0", "above_valence_band_eV": null, "below_conduction_band_eV": null}], "formation_energy_with_fermi_level_at_valence_band_top_eV": {"+1": 0.21, "0": null}, "formation_energy_with_fermi_level_in_mid_gap_eV": 1.92, "growth_for_these_energies": {"favours_the_defect": "most", "chemical_potentials_from_elements_at_0_K_eV": {"Sb": -0.19, "Ge": -0.02}, "in_equilibrium_with": ["the phases into which the crystal would decompose, in its place", "N₂ gas at 1000 K and 1 bar", "solid GaN from the Materials Project", "solid MgGeN₂ from the Materials Project", "solid GaSb from the Materials Project", "solid Mg₃SbN from the Materials Project"]}}, "ground_state": {"method": "r²SCAN", "program": "our DFT code", "energy_above_hull_meV_per_atom": 24, "magnetic_order": "none"}, "notes_on_the_results": {"notes": ["Aligned by the mean electrostatic potential, HSE06's valence-band top lies 0.57 eV below r²SCAN's, and its conduction-band bottom 0.24 eV above r²SCAN's, whose gap is 2.62 eV with the supercell's settings. Unless it is said below, a deep level stays put while those edges move, so its depth changes by that edge's shift.", "The level (+1/0) isn't settled: at a charge of 0, the search for a trapped electron found only one that has at most a quarter of its orbital on any one atom, and whose depth this method can't give. It isn't known whether the defect can turn negative.", "At a charge of +1, it has 4 N at 1.98 Å, where Ge had 4 N at 1.87 Å.", "These energies put the crystal 24 meV per atom above its competing phases of other formulas, which is within the functional's error, so it is taken as level with them, which narrows the chemical potentials' range or fixes them.", "These further numbers aren't settled. A state at a charge of 0 isn't counted, since a carrier might trap itself more deeply. If it is counted, then by r²SCAN's own states, at +1, 0 and −1, (+1/0) lies 0.31 eV inside the conduction band. A carrier in a wide orbital is counted from its band edge there, and moves with it from r²SCAN to HSE06. The energy of an electron in a wide orbital depends on the cell. At its one k-point, the perfect crystal's lowest empty level lies 0.85 eV above the conduction-band bottom. At a charge of 0 the search for a trapped electron found one that is bound by 0.19 eV, but only 22% of it lies on its leading atom. The distortion that traps the electron costs 0.98 eV, so that its light would peak at 2.26 eV.", "These numbers aren't settled, and are only for information. With the Fermi level at the valence-band top, the formation energy came out at 3.60 eV or less at a charge of 0. A bound isn't a run's energy, but that of the next charge with a weakly bound carrier added.", "With the Fermi level at the valence-band top, the formation energy is 7.41 eV at a charge of −1. By these runs that charge is never stable, and in a larger cell the defect may not keep it.", "Only the nearest neighbours are listed, so longer bonds may be left out. HSE06 often makes so wide a gap too narrow, by a few tenths of an eV or, in the widest, by over 2 eV, so levels may lie further from one edge or both than is given, and one just inside the true gap may be missed. The edges' error also passes into the formation energies of charged states, and of those with a shallow or localised carrier."]}, "run_times": {"this_property": ["Our DFT code, r²SCAN single point (8 atoms, 5×5×5 k-mesh): 6 s on 4 vCPUs (AMD EPYC).", "Our DFT code, HSE06 single point with band energies (8 atoms, 5×5×5 k-mesh, bands at 1 k-point): 22 s on 16 vCPUs (AMD EPYC).", "Our DFT code, r²SCAN single point with band energies (8 atoms, 245 k-points, bands at 4 k-points): 7 s on 4 vCPUs (AMD EPYC).", "Our DFT code, r²SCAN DFPT Γ-point phonons, permittivity and Born charges with their ground state (8 atoms, 147 k-points, further k-points of its own for the field's response): 18 s on 16 vCPUs (AMD EPYC).", "pydefect, finite-size charge corrections, 13 runs: 2 to 5 s each on 4 vCPUs (AMD EPYC), summing to 37 s.", "Its runs, timed or not, include those on the perfect crystal, and any on an element, but not those behind its hull of competing phases."]}}